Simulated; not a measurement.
{"formula": "Sc6Rh5Pd", "space_group": "Immm", "property": "Bader charges", "method": {"name": "r²SCAN, with Bader's analysis of the density", "program": "our DFT code", "known_error": "In our tests on over 100 crystals, our DFT code's and VASP's mean charges of an element differed by 0.01 e in the median, and by about 0.3 e at most, in perchlorates, where our DFT code's match a calculation with all the electrons."}, "notes": ["A Bader charge is not an oxidation state: in a salt it's usually smaller, and in an alloy it also counts how the atoms share the space.", "Our own script averages the atoms' charges, and gives any maximum of the density on a bond between two like atoms of a non-metal or metalloid to those atoms.", "Electrons between the atoms, as in an electride, count as an atom's unless the density has a maximum there."], "values": {"mean_charges_e": {"Sc": 1.58, "Rh": -1.61, "Pd": -1.42}, "mean_basin_volumes_Å3": {"Sc": 10.2, "Rh": 23.4, "Pd": 22.8}}, "structure": {"cell": {"a": 4.567, "b": 6.431, "c": 13.693}, "sites": [["Sc", "4g", 0, 0.2461, 0], ["Sc", "8l", 0, 0.2519, 0.3317], ["Rh", "2b", 0, 0.5, 0.5], ["Rh", "4i", 0, 0, 0.1661], ["Rh", "4j", 0.5, 0, 0.3335], ["Pd", "2c", 0.5, 0.5, 0]], "relaxed_in": "r²SCAN", "starting_structure": "a calculated one from the Alexandria database"}, "ground_state": {"method": "r²SCAN", "program": "our DFT code", "energy_above_hull_meV_per_atom": 10, "magnetic_order": "none"}, "run_times": {"this_property": ["Our DFT code, r²SCAN single point with Bader charges (12 atoms, 480 k-points): 15 s on 16 vCPUs (AMD EPYC)."]}}